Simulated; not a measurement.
{"formula": "Ca2PbAlF9", "space_group": "P-1", "property": "refractive index and optical absorption", "method": {"name": "r²SCAN+rVV10 by independent particles, moved to HSE06's gap, without excitons, local fields, phonons or spin–orbit coupling", "program": "dft", "known_error": "In our tests on 54 crystals with direct gaps over 1.2 eV, it missed the refractive index measured below the gap by 3% on average, while Abbe numbers were about a quarter too high, and absorption near the edge was often only half the measured."}, "notes": ["If p, d or f levels of Pb form a band edge, spin–orbit coupling mixes them, which can shrink the spread between polarisations.", "The onsets share the error of HSE06's gap. In our tests on ten halides of Tl or Pb, HSE06 without spin–orbit coupling missed the measured gap by 0.3 eV on average, either way.", "In our tests on five halides of Tl or Pb, HSE06's gap with the coupling was 0.4 to 1.0 eV narrower than the measured one.", "Coordinates of k are in the reciprocal axes of the conventional cell.", "The remaining notes are on the crystal's structure and ground state.", "Without spin–orbit coupling, the gap in r²SCAN+rVV10 of a halide of Tl or Pb is typically about 10% too narrow.", "With spin–orbit coupling a gap in r²SCAN+rVV10 is usually too narrow, so it needn't be nearer the real one than the gap without."], "caution": "Some of these results are doubtful; see the notes after them.", "values": {"refractive_index_at_long_wavelengths": 1.56, "electronic_permittivity": 2.43, "refractive_index_at_589_nm": 1.57, "refractive_index_at_589_nm_by_polarisation": {"at 45° from b": 1.56, "at 46° from a": 1.57, "at 8° from c": 1.58}, "birefringence_at_long_wavelengths": 0.018, "birefringence_at_589_nm": 0.018, "abbe_number": 65, "onset_of_direct_absorption_at_1_per_μm_eV": 7.43, "onset_above_band_gap_eV": 0.0, "onset_of_direct_absorption_at_10_per_μm_eV": 7.46, "direct_absorption_at_589_nm_per_μm": 0, "efficiency_of_an_ideal_solar_cell_0.5_μm_thick_by_direct_absorption_percent": 0.0}, "structure": {"cell": {"a": 5.318, "b": 5.321, "c": 12.128, "alpha": 91.74, "beta": 100.88, "gamma": 91.45}, "sites": [["Ca", "2i", 0.0417, 0.2587, 0.1144], ["Ca", "2i", 0.4493, 0.2344, 0.8861], ["Pb", "2i", 0.2771, 0.7761, 0.6043], ["Al", "2i", 0.2042, 0.7074, 0.3188], ["F", "2i", 0.0415, 0.9089, 0.4018], ["F", "2i", 0.0855, 0.3915, 0.7783], ["F", "2i", 0.1538, 0.4496, 0.4053], ["F", "2i", 0.2506, 0.0108, 0.0054], ["F", "2i", 0.2516, 0.507, 0.001], ["F", "2i", 0.2547, 0.8874, 0.7897], ["F", "2i", 0.2591, 0.9518, 0.2251], ["F", "2i", 0.3732, 0.4977, 0.2351], ["F", "2i", 0.4954, 0.2029, 0.592]], "relaxed_in": "r²SCAN+rVV10", "starting_structure": "a measured one from the Crystallography Open Database"}, "ground_state": {"method": "r²SCAN+rVV10", "program": "dft", "energy_above_hull_meV_per_atom": 0, "magnetic_order": "none"}, "notes_on_the_results": {"notes": ["Every transition is moved up by 1.00 eV, which makes the least direct gap 7.43 eV, as in HSE06. That is also its band gap.", "The transition across r²SCAN+rVV10's least direct gap, at the zone-boundary point k = (0, 0.5, −0.5), is allowed: its Kane energy 2|p|²/m is 2.90 eV, as a mean over polarisations.", "Some polarisation reaches 1 per μm at 7.43 eV, and at 7.56 eV all of them do, a spread of 0.12 eV. The first polarisation lies at 26° from b and the last at 29° from c, 88° apart.", "Up to 14 eV, the mean ε₂, smoothed, has peaks of 2.1 at 7.8 eV, 3.6 at 9.2 eV, 1.6 at 10.4 eV and 2.2 at 13.3 eV.", "Spin–orbit coupling, which is left out, narrows the least direct gap by 0.69 eV, and may move the onsets by as much."]}, "run_times": {"this_property": ["HSE06 single point with band energies (26 atoms, 18 k-points, bands at 9 k-points): 38 s on 16 vCPUs (AMD EPYC).", "r²SCAN+rVV10 single point with independent-particle optics, 2 runs (26 atoms, 60 k-points): 21 s (1 k-point for the optics, 72 empty bands) and 12 min (99 empty bands) on 16 vCPUs (AMD EPYC).", "Together these used 3.5 vCPU-hours."]}}